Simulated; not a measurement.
{"formula": "CaAgSb", "space_group": "P-62m", "property": "orbital make-up of the electronic states", "method": {"name": "r²SCAN, with Löwdin's projections of the states", "program": "our DFT code", "known_error": "In our tests on 61 crystals, our DFT code and VASP agreed within 0.05 eV on a centre and 1 point on a share nine times in ten, but another choice of orbitals often changes a share by 10 to 60% of itself, and typically moves a centre by 0.1 eV, or by 0.3 for an early metal's d and 0.7 for a metal's p."}, "notes": ["Our DFT code projects the states on free atoms' orbitals, made orthogonal by Löwdin's method, and our own script averages over energy, so counts and shares are approximate.", "A shell's centre is the mean energy of the middle 80% of its filled states, over all its element's atoms, and its marks are the means around their 10% and 90% points. Its count includes its share of the bonds, so a formally empty shell has one too.", "Energies are from the Fermi level, and states are counted down to −12 eV, or −17 for Sb 5s and Sb 5p. A shell may have gaps between its marks, so its centre is a mean and needn't be a level. Weight in a distant band can pull a mark far out, and the centre too.", "Densities of states are of both spins, and are converged to about 5%, except beside narrow peaks and in dips. Those at the Fermi level are averaged over about 0.1 eV, so beside a steep edge they take in its tail.", "The rest of the states lies in shells that aren't named, such as most elements' outer s, or in no orbital, as between the atoms. Most metals' empty p shells aren't projected on, so their neighbours' counts and shares take in part of that weight.", "The empty d shell of Ca is projected on for the shares, and not for the counts.", "The d shell of Ca is wide enough to take in part of the neighbours' states, so its weight at the Fermi level can be too high.", "These states are calculated without spin–orbit coupling, which would split Sb 5p.", "The remaining notes are on the crystal's structure and ground state.", "The ground state's two gaps alone don't show whether spin–orbit coupling has inverted the bands."], "caution": "The crystal's structure or ground state is in some doubt; see the notes after the results.", "values": {"filled_shells": {"Ag 4d": {"electrons_per_atom": 9.9, "centre_eV": -5.36, "lower_mark_eV": -5.9, "upper_mark_eV": -4.3}, "Sb 5s": {"electrons_per_atom": 1.7, "centre_eV": -10.03, "lower_mark_eV": -10.6, "upper_mark_eV": -6.4}, "Sb 5p": {"electrons_per_atom": 4.6, "centre_eV": -2.97, "lower_mark_eV": -5.7, "upper_mark_eV": -1.4}}, "states_at_the_fermi_level_per_eV_per_atom": 0.003, "mean_states_per_eV_per_atom_in_ranges_from_the_fermi_level": {"−1.5 to 0 eV": 0.17, "−0.3 to 0 eV": 0.005, "0 to 0.3 eV": 0.005, "0 to 1.5 eV": 0.44}, "shares_at_the_fermi_level_percent": {"Sb 5p": 53, "Ca 3d": 20, "Ag 4d": 10, "Sb 5s": 5, "the rest": 12}, "states_at_the_fermi_level_per_eV_per_atom_of_its_element": {"Ca 3d": 0.002, "Ag 4d": 0.001, "Sb 5s": 0.0, "Sb 5p": 0.005}}, "structure": {"cell": {"a": 7.529, "c": 4.547}, "sites": [["Ca", "3f", 0.42, 0, 0], ["Ag", "3g", 0.7532, 0, 0.5], ["Sb", "1a", 0, 0, 0], ["Sb", "2d", "1/3", "2/3", 0.5]], "relaxed_in": "r²SCAN", "starting_structure": "a calculated one from the Open Quantum Materials Database"}, "ground_state": {"method": "r²SCAN", "program": "our DFT code", "energy_above_hull_meV_per_atom": 0, "magnetic_order": "none"}, "notes_on_the_results": {"notes": ["Within 1.5 eV of the Fermi level the density of states, per eV and atom and averaged over about 0.1 eV, is highest (1.15) at +1.25 eV. Within 1.5 eV of the Fermi level it is lowest (0.001) at +0.05 eV.", "The remaining notes are on the crystal's structure and ground state.", "The ground state's bands, in r²SCAN, touch or overlap only slightly, and that functional can close a real gap."]}, "run_times": {"this_property": ["Our DFT code, r²SCAN single point with density of states, 2 runs (9 atoms, 175 k-points, 1,500-point k-mesh for the density of states): 12 to 44 s each on 16 vCPUs.", "Of these, the runs added for the analysis of the shells (methods run: r²SCAN) used 3.2 vCPU-minutes.", "Of these, the runs added for the analysis of the Fermi level (methods run: r²SCAN) used 12 vCPU-minutes.", "A calculation may also rest on runs that weren't added for it."]}}